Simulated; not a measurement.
{"formula": "CaFeTeO6", "space_group": "P-31c", "property": "electric field gradients and quadrupole couplings", "method": {"name": "r²SCAN+U (U = 2.5 eV on Fe)", "program": "dft", "known_error": "In our tests on 74 crystals, none a known magnet or with a U, 83 quadrupole couplings lay typically 10% from the measured ones, but small ones can be far off, and in four salts with nearly degenerate d orbitals Fe's Mössbauer splittings were mostly 1.6 to 3 times too large."}, "notes": ["The gradients are for atoms at rest. Vzz is the tensor's principal value of largest size. A coupling is the size of eQVzz/h, for the isotope's tabulated quadrupole moment Q (Stone, IAEA, INDC(NDS)-0833, 2021).", "Spin–orbit coupling is left out, which can move the gradients at and beside Te. In our tests it moved some heavy elements' by next to nothing, and Bi's in Bi₂Se₃ by over half.", "The remaining notes are on the crystal's structure and ground state.", "In our tests on oxides, the gap in r²SCAN with a U missed measured ones by 0.5 eV on average, and was about as often too wide as too narrow.", "r²SCAN+U can choose the wrong magnetic order, or give one to a crystal that really has none."], "caution": "Some of these results are doubtful; see the notes after them.", "structure": {"cell": {"a": 5.108, "c": 10.097}, "sites": [["Ca", "2b", 0, 0, 0], ["Fe", "2c", "1/3", "2/3", 0.25], ["Te", "2d", "2/3", "1/3", 0.25], ["O", "12i", -0.0032, 0.3707, 0.1438]], "relaxed_in": "r²SCAN+U (U = 2.5 eV on Fe)", "starting_structure": "a calculated one from the Alexandria database"}, "values": {"sites": {"Ca": {"Vzz_1e21_V_per_m2": -2.21, "asymmetry": 0.39, "isotope": "43Ca", "quadrupole_coupling_size_MHz": 2.18, "highest_NQR_line_MHz": 0.46}, "Fe": {"Vzz_1e21_V_per_m2": -1.89, "asymmetry": 0.96}, "Te": {"Vzz_1e21_V_per_m2": 7.35, "asymmetry": 0.29}, "O": {"Vzz_1e21_V_per_m2": 10.2, "asymmetry": 0.45, "isotope": "17O", "quadrupole_coupling_size_MHz": 6.29, "highest_NQR_line_MHz": 1.82}}}, "ground_state": {"method": "r²SCAN+U", "program": "dft", "energy_above_hull_meV_per_atom": 34, "magnetic_order": "ferromagnetic", "kind_of_order_is_decided_in_this_method": false}, "notes_on_the_results": {"notes": ["By Löwdin's projections, O's p orbital along the axis of Vzz holds 1.51 electrons, and the two across it 1.78 each on average. These counts move charge from anions to cations, so they compare only between sites with like neighbours, and to about 0.03 electron. In our tests such counts followed large changes of a gradient, but not always those of about 10%.", "The gradients are those of the magnetic state, whose order, uneven filling of the orbitals or slight distortion can give a site a gradient or an asymmetry that the structure's symmetry forbids. Where it makes a site's atoms differ, the largest is given. Vzz runs from −9.9 to +10.2 at O. An NQR line leaves out the hyperfine field of that order, which would split it.", "Where the asymmetry is near 1, Vzz's sign and axis say little.", "The remaining notes are on the crystal's structure and ground state.", "The magnetic order is undecided, since the lowest states are too close to rank with confidence.", "The gap depends on the order: in r²SCAN+U and on the same k-points, another state, with opposed spins and no net moment, has a gap that is 0.14 eV wider.", "A distortion to a lower symmetry strains the crystal by up to 2.5% and shifts atoms by up to 0.07 Å, which is averaged out in the structure that is given.", "The electrons with a U may settle in several states, and this is the lowest that a search found in this cell."]}, "run_times": {"this_property": ["r²SCAN+U single point with electric field gradients (18 atoms, 192 k-points, spin-polarised): 34 s on 16 vCPUs (AMD EPYC).", "r²SCAN+U single point (18 atoms, 192 k-points, spin-polarised): 34 s on 16 vCPUs (AMD EPYC).", "Together these used 18 vCPU-minutes."]}}